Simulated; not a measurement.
{"formula": "GeSb4S7", "space_group": "P2_1/m", "property": "point defect", "of": {"defect": "Ga on Ge's site"}, "method": {"name": "r²SCAN+rVV10 supercell at one k-point, searched from several starting structures in PBEsol, corrected for its size, and set against HSE06's band edges", "program": "VASP 6.6.1, with our DFT code for the band edges and the permittivity, and pydefect 0.10.1 for the correction", "known_error": "Twenty donors' levels were 0.15 eV from measured ones on average, but the seven deeper than 0.1 eV were 0.4 off and the worst 1.4; formation energies were 0.5 eV off for Schottky and Frenkel pairs, nearly all in halides, and a like calculation of neutral oxygen vacancies was 0.8 eV off."}, "notes": ["Charges from +1 to −1 were calculated, in a supercell of 72 atoms whose images lie 11.3 Å apart. There, at one mean-value k-point, away from Γ, VASP relaxed nine defect structures with PBEsol, and then, with r²SCAN+rVV10, the best at each charge that the defect held. A relaxation stops, often at its first step in the second functional, once it is predicted to gain under 4 meV more in the first or 8 meV in the second, and that gain is counted. One that runs out of steps may have up to 50 meV left. The size correction (after Kumagai and Oba) uses a static permittivity of 11 to 90 by axis.", "Only the nearest neighbours are listed, so longer bonds may be left out.", "The remaining notes are on the crystal's structure and ground state.", "The gap in r²SCAN+rVV10 is typically 20 to 30% too narrow, by our tests."], "caution": "The crystal's structure or ground state is in some doubt; see the notes after the results.", "structure": {"cell": {"a": 11.343, "b": 3.814, "c": 13.97, "beta": 104.97}, "sites": [["Ge", "2e", 0.1377, 0.25, 0.2924], ["Sb", "2e", 0.4245, 0.25, 0.8759], ["Sb", "2e", 0.555, 0.25, 0.613], ["Sb", "2e", 0.8378, 0.25, 0.0272], ["Sb", "2e", 0.8479, 0.25, 0.4515], ["S", "2e", 0.0099, 0.25, 0.6088], ["S", "2e", 0.026, 0.25, 0.8923], ["S", "2e", 0.261, 0.25, 0.4617], ["S", "2e", 0.3926, 0.25, 0.0434], ["S", "2e", 0.5409, 0.25, 0.3172], ["S", "2e", 0.7386, 0.25, 0.7524], ["S", "2e", 0.7467, 0.25, 0.1744]], "relaxed_in": "r²SCAN+rVV10", "starting_structure": "a guess, made by putting other elements into another crystal's structure, and relaxing or resizing it with learned potentials"}, "values": {"host_band_gap_eV": 1.63, "stable_charges": [1, -1], "further_charges_may_be_stable": true, "transition_levels": [{"charges": "+1/-1", "above_valence_band_eV": 0.96, "below_conduction_band_eV": 0.67}], "formation_energy_with_fermi_level_at_valence_band_top_eV": {"+1": 0.14, "0": 1.17, "-1": 2.05}, "formation_energy_with_fermi_level_in_mid_gap_eV": 0.95, "growth_for_these_energies": {"favours_the_defect": "most", "chemical_potentials_from_elements_at_0_K_eV": {"Ga": -1.24, "Ge": -0.14}, "in_equilibrium_with": ["the phases into which the crystal would decompose, in its place", "elemental Sb", "solid GeS₂ from the Materials Project", "solid Ga₂SbS₄ (structure by analogy)"]}, "capture_of_a_carrier": {"charge_before": -1, "captures": "hole", "zero_phonon_line_eV": 0.88, "relaxation_energy_eV": 0.53, "mean_phonon_energy_meV": 16, "huang_rhys_factor": 34.1, "classical_barrier_to_nonradiative_capture_eV": 0.06, "emission_peak_if_radiative_eV": null, "emission_width_at_300_K_eV": null}}, "ground_state": {"method": "r²SCAN+rVV10", "program": "our DFT code", "energy_above_hull_meV_per_atom": 25, "magnetic_order": "none"}, "notes_on_the_results": {"notes": ["Aligned by the mean electrostatic potential, HSE06's valence-band top lies 0.25 eV below r²SCAN+rVV10's, and its conduction-band bottom 0.16 eV above r²SCAN+rVV10's, whose gap is 1.22 eV with the supercell's settings. These values leave out spin–orbit coupling, which narrows the ground state's gap by 0.03 eV. Unless it is said below, a deep level stays put while those edges move, so its depth changes by that edge's shift.", "The level (+1/−1) takes more than one electron at once, but there the charge 0 lies 0.08 eV higher, so near that a negative U isn't shown.", "At a charge of −1, it has 7 S at 2.71 to 3.14 Å, where Ge had 5 S at 2.42 to 3.09 Å, and lies 0.3 Å off the site. At a charge of +1, it has 4 S at 2.26 to 2.55 Å, where Ge had 3 S at 2.42 to 2.54 Å, and lies 0.6 Å off the site.", "These energies put the crystal 25 meV per atom above its competing phases of other formulas, which is within the functional's error, so it is taken as level with them, which narrows the chemical potentials' range or fixes them.", "At a charge of −1 the defect can capture a hole from the valence-band top, which frees 0.88 eV. The atoms then move, by 5.3 amu^½ Å in mass-weighted distance, and give 0.53 eV to phonons, so the emission peaks at 0.35 eV. Of that relaxation, 0.10 eV is the correction for the cell's size, mostly for the ions' polarisation beyond it. The motion and its forces are only those within the cell. By the forces that set off that motion, the phonons' mean energy is 16 meV, and so the Huang–Rhys factor is 34. That makes the band 0.21 eV wide at half its height in the cold, and 0.40 eV at 300 K. The two states' parabolas cross 0.06 eV up, which is the classical barrier to capture without light. Any error in HSE06's gap passes into these energies. This capture is at the level (0/−1), 0.88 eV above the valence-band top and 0.75 eV below the conduction-band bottom. That isn't among the levels above, since the state at a charge of 0 misses being stable by 0.08 eV where it comes nearest. In that state, with one unpaired electron and 49% of the atoms' spin on one Ga, it has 3 S at 2.39 to 2.46 Å, where Ge had 3 S at 2.42 to 2.54 Å. Stiff modes rule the phonons' mean energy, so the Huang–Rhys factor is a lower bound. By these energies so much of what the capture frees goes to phonons that it would hardly give light, so its peak and width are only for information. In our tests in GaN, this method's emission peaks were 0.15 to 0.9 eV too low.", "The remaining notes are on the crystal's structure and ground state.", "Learned potentials relaxed some other structures of this formula and put them higher, and DFT didn't calculate them, so one may still be lower."]}, "run_times": {"this_property": ["Our DFT code, r²SCAN single point (24 atoms, 18 k-points): 16 s on 4 vCPUs (AMD EPYC).", "Our DFT code, r²SCAN single point (24 atoms, 72 k-points): 10 s on 16 vCPUs (AMD EPYC).", "Our DFT code, r²SCAN single point with band energies, 3 runs (24 atoms): from 12 s (42 k-points, bands at 4 k-points) to 15 s (18 k-points, bands at 26 k-points) on 16 vCPUs (AMD EPYC), summing to 42 s.", "Our DFT code, HSE06 single point with band energies (24 atoms, 30 k-points, bands at 4 k-points): 5.1 min on 32 vCPUs (AMD EPYC).", "Our DFT code, r²SCAN DFPT Γ-point phonons, permittivity and Born charges with their ground state (24 atoms, 42 k-points, further k-points of its own for the field's response): 3.6 min on 16 vCPUs (AMD EPYC).", "Our DFT code, r²SCAN DFPT Γ-point phonons with their ground state (24 atoms, 160 k-points): 11 min on 16 vCPUs (AMD EPYC).", "pydefect, finite-size charge corrections, 12 runs: 2 to 5 s each on 4 vCPUs, summing to 37 s.", "Its runs, timed or not, include those on the perfect crystal, and any on an element, but not those behind its hull of competing phases."]}}